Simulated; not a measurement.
{"material": "perovskite SrTiO₃ with 4 Ca for Sr in 8 formula units, with its cations in a quasi-random order, as a (001) film at 0% biaxial strain", "wanted": "its permittivity, soft modes and gap, as a capacitor's dielectric", "series": ["perovskite SrTiO₃ with 4 M for Sr in 8 formula units, with its cations in a quasi-random order, as a (001) film at 0% biaxial strain: M changes", "perovskite SrTiO₃ with 4 Ca for Sr in 8 formula units, with its cations in a quasi-random order, as a (001) film under biaxial strain: the strain changes", "perovskite SrTiO₃ with 4 Ca for Sr in 8 formula units, with its cations in a quasi-random order, as a (hkl) film at 0% biaxial strain: the film's plane changes"], "method": "Plane-wave PAW DFT in VASP 6.6.1 (a patched build, r10), at 0 K and without spin, in a neutral periodic cell, Sr₄Ca₄Ti₈O₂₄. It has a cutoff of 600 eV, mostly the GW potentials, a correction for Pulay stress, and 8 k-points, moved a quarter of a step off Γ. Its cations' order is the one in that cell whose pair correlations are nearest to a random alloy's. The learned potential PET-MAD searched for distortions from 33 shaken starts, and PBEsol relaxed its lowest 3 minima and went on from the lowest. As the cell repeats, its added Ca atoms form an endless network of sites under 4 Å apart. Each functional relaxed the atoms and the lattice itself, and went on downhill wherever a vibration at Γ was unstable, alone or with a strain, whose stiffness was taken from the learned potential. So only distortions with this cell's period were tried. The film is a bulk cell with no surfaces, which can stretch and shear out of its plane. Its strain is counted from the stress-free cell's lattice in the same functional, made cubic at its own volume, and is positive in tension. Force constants are by central differences: along all 117 directions in PBEsol, and along the soft and polar ones (21 in r²SCAN+rVV10 and 17 in the LDA) in the others, with PBEsol's between the rest. Optical permittivities and Born charges are by perturbation theory, which VASP doesn't have for meta-GGAs. So each permittivity that is labelled r²SCAN+rVV10 has that functional's structure and forces, but PBEsol's optical part and Born charges on that structure. For fields of 1 MV/cm, the atoms are relaxed at fixed strain under the field's forces on their zero-field Born charges, with the symmetry that the field leaves. Gaps are on a finer mesh through Γ. A hybrid's is for the r²SCAN+rVV10 structure, as PBEsol's gap there plus the hybrid's change from it on a coarse mesh. The dielectric-dependent hybrid is PBE0 with its share of exact exchange set to 1 over PBEsol's mean optical permittivity there.", "definitions": "Permittivities are relative and at fixed strain, for one domain with classical ions at 0 K, and have no part from moving walls, hopping defects or carriers. a, b and c are the conventional axes of the ideal perovskite structure, as this cell deforms them. Where it shears them, values along a, b and c are along the three perpendicular directions that lie nearest to them. A mean is a third of the trace. A numerical range is for every force constant being 0.1 eV/Å² stiffer or softer, and a permittivity is given as over a value where a direction that carries a dipole is too flat to resolve. The permittivity between two fields is the change in electric displacement over the change in field, each applied to the relaxed cell. An axis's soft mode is the lowest transverse vibration that gives at least a tenth of the ions' permittivity along it, or else the one that gives most. Where several give about a tenth, a slight change in the forces can change which that is. Even with no strain, a film's plane can split equal vibrations, and so their share. A negative frequency is an imaginary one. A polar distortion is one that allows a polarisation which the ions on their ideal sites wouldn't, and may be only a dopant's off-centring. Shifts are from the nearest ideal sites, less the anions' mean shift. Their polarisation has no part from the electrons, and includes that of the atoms that move around a dopant or vacancy, which isn't ferroelectricity. Space groups hold within 0.012 Å, and coordinations are Hoppe's effective ones. A cell's framework is the bonds of the cations on Ti's sites, up to 1.3 times each one's mean length. The cell counts as its phase while it keeps most of the ideal framework's bonds, gains few others, and keeps roughly its shape, so it may be tilted, distorted, or rebuilt around a dopant.", "known_errors": ["Against measurements, where the first method is judged by marks that were set beforehand. In these checks alone, a cell with any polar distortion counts as having a 1/ε of 0, since none of the measured crystals is ferroelectric.", "1/ε of titanates and KTaO₃ at room temperature, in r²SCAN+rVV10, PBEsol and the LDA: 5 values are off by a mean 46%, 61% and 32%, or with signs −43%, −61% and −12% (mark 20%). That misses. Scored again afterwards, with each polar cell's own permittivity: 5 values are off by a mean 36%, 42% and 32%, or with signs −33%, −41% and −12%.", "1/ε of rutile, titanates and BaZrO₃ under 50 K, in r²SCAN+rVV10, PBEsol and the LDA: 6 values are off by a mean 32%, 49% and 31%, or with signs −27%, −49% and −2.7% (mark 20%). That misses.", "1/ε between undoped oxides or their axes, in r²SCAN+rVV10, PBEsol and the LDA: 20 changes are off by 23%, 24% and 26% of their mean size (mark 50%); the sign is right in 20, 20 and 20 of 20 (mark 80%). That passes. Scored again afterwards, with each polar cell's own permittivity: 20 changes are off by 24%, 26% and 26% of their mean size; the sign is right in 20, 19 and 20 of 20.", "1/ε with doping or alloying, in rutile, perovskites and MgO, where Al in rutile has only a sign, in r²SCAN+rVV10, PBEsol and the LDA: 7 changes are off by 132%, 122% and 136% of their mean size (mark 50%); the sign is right in 8, 5 and 7 of 10 (mark 80%). That misses. Scored again afterwards, with each polar cell's own permittivity: 7 changes are off by 62%, 72% and 63% of their mean size; the sign is right in 8, 6 and 7 of 10.", "Whether a crystal, alloy or strained film is ferroelectric when cold, in r²SCAN+rVV10, PBEsol and the LDA: it's right in 17, 15 and 17 of 19 (mark 80%). That passes.", "Anatase's soft mode under strain, with no measurement on strained rutile, in r²SCAN+rVV10, PBEsol and the LDA: 3 changes are off by 113%, 121% and 62% of their mean size (mark 50%); the sign is right in 3, 3 and 3 of 3 (mark 100%). That misses.", "SrTiO₃'s permittivity between ±1 MV/cm at room temperature, from a fit that is probably extrapolated, and which of two directions in rutile a field lowers more, in r²SCAN+rVV10, PBEsol and the LDA: 1 value is off by 39%, 54% and 17%, or with signs 39%, 54% and 17% (mark 30%); the sign is right in 1, 1 and 1 of 1 (mark 100%). That misses.", "Undoped oxides' soft modes at room temperature, in r²SCAN+rVV10, PBEsol and the LDA: 11 values are off by a mean 17%, 27% and 15%, or with signs −14%, −27% and −9% (mark 15%). That misses.", "Lattice constants from rutile to RuO₂, IrO₂ and SnO₂, in r²SCAN+rVV10, PBEsol and the LDA: 6 changes are off by 10%, 17% and 16% of their mean size (mark 20%); the sign is right in 6, 6 and 6 of 6 (mark 100%). That passes.", "Undoped oxides' lattice constants at room temperature, in r²SCAN+rVV10, PBEsol and the LDA: 12 values are off by a mean 0.2%, 0.3% and 1.2%, or with signs −0.2%, −0.3% and −1.2% (mark 0.5%). That passes.", "Undoped oxides' optical permittivity, which for the first method is PBEsol's on its structure, in r²SCAN+rVV10, PBEsol and the LDA: 7 values are off by a mean 15%, 16% and 15%, or with signs 15%, 16% and 15% (mark 10%). That misses.", "Undoped oxides' gaps, mostly optical ones, in HSE06, the dielectric-dependent hybrid, r²SCAN+rVV10, PBEsol and the LDA: 18 values are off by a mean 8%, 6%, 29%, 42% and 40%, or with signs −2.6%, 3.0%, −29%, −42% and −40% (mark 10%); 11 changes are off by 38%, 20%, 38%, 48% and 43% of their mean size (mark 50%); the sign is right in 10, 11, 10, 9 and 10 of 11 (mark 80%). That passes.", "Undoped SrTiO₃ is slightly ferroelectric here in r²SCAN+rVV10 and PBEsol, but not in the LDA, so a change that undoes this can raise its permittivity. The real crystal isn't polar even when cold, because of its ions' quantum motion, which is left out here.", "A ferroelectric cell's permittivity is that of one frozen domain. So a dopant or strain that makes it more polar can lower it here, and yet raise it at room temperature, by bringing the Curie point nearer. No such permittivity has a check against measurements.", "A finer k-mesh moved a soft mode's force constant by up to 0.1 eV/Å² in rutile, anatase and SrTiO₃, which is about 3% of a permittivity of 100, and 30% of one of 1,000. Equivalent axes can differ by as much. Four cases were repeated whole on finer meshes, which moved their gaps by under 1%.", "In the first 63 repeats in Quantum ESPRESSO, with other potentials, PBEsol's 1/ε differed by a median 3%. Soft crystals differed more: KTaO₃'s permittivity was about 330 here and 2,500 there, and BaO's 109 and 75.", "A doped cell is one arrangement, and not an average over them. So the arrangement, and the cell's shape, can decide the sign of a change, and of a trend with the share.", "The learned potential slightly favours polar forms. Of the first 135 cells that were searched again from another seed, two ended lower, by 1 and 4 meV per formula unit. "], "doubts": ["Some of these results are doubtful; see the notes after them."], "static_permittivity_along_a_b_c": {"r²SCAN+rVV10": [52.6, 910], "PBEsol": [51.1, 215], "LDA": [52.7, 386]}, "principal_static_permittivities": {"r²SCAN+rVV10": [48.4, 910], "PBEsol": [46.9, 219], "LDA": [50.9, 388]}, "optical_permittivity_along_a_b_c": {"PBEsol on the r²SCAN+rVV10 structure": [5.71, 6.1, 6.15], "PBEsol": [5.69, 6.01, 6.11], "LDA": [5.83, 6.14, 6.2]}, "normal to the film": {"static_permittivity's_numerical_range": {"r²SCAN+rVV10": [158, 182], "PBEsol": [161, 186], "LDA": [123, 136]}, "permittivity_between_fields_of_±1_MV_per_cm": {"r²SCAN+rVV10": 144, "LDA": 120}, "polarisation_gained_in_each_field_uC_per_cm2": {"r²SCAN+rVV10": [12.66, 12.66], "PBEsol": [12.86, 12.86], "LDA": [10.52, 10.52]}, "energy_stored_in_each_field_J_per_cm3": {"r²SCAN+rVV10": [5.84, 5.84], "PBEsol": [5.96, 5.96], "LDA": [5.07, 5.07]}}, "soft_mode_along_a_b_c_per_cm": {"r²SCAN+rVV10": [48, 30, 97], "PBEsol": [63, 42, 95], "LDA": [63, 37, 104]}, "its_share_of_the_ions'_permittivity": {"r²SCAN+rVV10": [0.1, 0.89, 0.54], "PBEsol": [0.15, 0.24, 0.57], "LDA": [0.16, 0.72, 0.35]}, "the_cell's_lowest_and_highest_optical_vibration_per_cm": {"PBEsol": [42, 816]}, "gap_eV": {"r²SCAN+rVV10": 2.45, "PBEsol": 2.11, "LDA": 2.08, "HSE06": 3.59, "dielectric-dependent hybrid": 3.57}, "dielectric-dependent_hybrid's_share_of_exact_exchange": 0.167, "space_group": {"r²SCAN+rVV10": "Pm, with a polar distortion", "PBEsol": "Pm, with a polar distortion", "LDA": "Pm, with a polar distortion"}, "a_b_c_A": {"r²SCAN+rVV10": [3.868, 3.868, 3.849], "PBEsol": [3.863, 3.863, 3.843], "LDA": [3.823, 3.823, 3.81]}, "angles_deg": {"r²SCAN+rVV10": [90.0, 90.0, 90.0], "PBEsol": [90.0, 90.0, 90.0], "LDA": [90.0, 90.0, 90.0]}, "volume_per_formula_unit_A3": {"r²SCAN+rVV10": 57.57, "PBEsol": 57.35, "LDA": 55.67}, "mean_polar_shift_of_Ti_along_a_b_c_A": {"r²SCAN+rVV10": [-0.127, -0.025, 0.0], "PBEsol": [-0.131, 0.055, 0.0], "LDA": [-0.117, 0.031, 0.0]}, "mean_angle_at_the_anions_that_join_octahedra_deg": {"r²SCAN+rVV10": 161.3, "PBEsol": 160.4, "LDA": 159.9}, "as_a_film": {"normal_along_a_b_c": [0.0, 0.0, 1.0], "mean_stress_in_the_plane_GPa": {"r²SCAN+rVV10": -0.6, "PBEsol": -0.7, "LDA": -0.5}, "energy_over_the_stress-free_cell_meV_per_formula_unit": {"r²SCAN+rVV10": 3.7, "PBEsol": 4.6, "LDA": 2.7}}, "what_explains_them_in_r²SCAN+rVV10": {"by_element": {"Sr": {"mean_bond_A": 2.676, "shortest_bond_A": 2.458, "coordination": 10.3, "largest_shift_A": 0.13, "mean_PBEsol_born_charge_along_a_b_c_e": [2.64, 2.55, 2.48]}, "Ca": {"mean_bond_A": 2.511, "shortest_bond_A": 2.37, "coordination": 8.2, "largest_shift_A": 0.45, "mean_PBEsol_born_charge_along_a_b_c_e": [2.46, 2.54, 2.59]}, "Ti": {"mean_bond_A": 1.941, "shortest_bond_A": 1.829, "coordination": 5.7, "largest_shift_A": 0.16, "mean_PBEsol_born_charge_along_a_b_c_e": [6.15, 6.8, 6.92]}, "O": {"largest_shift_A": 0.39, "mean_PBEsol_born_charge_along_a_b_c_e": [-2.9, -3.11, -3.15]}}, "framework's_bonds": {"ideal": 48, "lost": 0, "new": 0}, "valence_edge": {"over_the_mean_potential_at_the_oxygen_cores_eV": 122.17, "elements'_shares": {"O": 0.98}}, "conduction_edge": {"over_the_mean_potential_at_the_oxygen_cores_eV": 124.62, "elements'_shares": {"Ti": 0.94}}}, "changes": {"from": "perovskite SrTiO₃ with 4 Ca for Sr in 8 formula units, with its cations in a quasi-random order, stress-free", "1000 over the mean static permittivity": {"r²SCAN+rVV10": -4.8, "PBEsol": 1.0, "LDA": -0.8, "methods_agree_on_the_sign": "no"}, "the gap, in eV": {"r²SCAN+rVV10": -0.01, "PBEsol": 0.04, "LDA": -0.01, "HSE06": -0.02, "dielectric-dependent hybrid": -0.04, "methods_agree_on_the_sign": "no"}}, "r²SCAN+rVV10_structure": {"cell_A": [[7.735, 0.0, 0.0], [0.0, 7.735, 0.0], [0.0, 0.0, 7.697]], "fractional_positions": {"Sr": "0.0066 0.9965 0.0000; 0.0006 0.9994 0.5000; 0.9903 0.5002 0.5000; 0.5039 0.9993 0.0000", "Ca": "0.9499 0.5004 0.0000; 0.4564 0.9990 0.5000; 0.4931 0.4995 0.0000; 0.4900 0.4904 0.5000", "Ti": "0.2434 0.2542 0.2460; 0.2434 0.2542 0.7540; 0.2450 0.7416 0.2468; 0.2450 0.7416 0.7532; 0.7389 0.2459 0.2547; 0.7389 0.2459 0.7453; 0.7373 0.7504 0.2555; 0.7373 0.7504 0.7445", "O": "0.2948 0.2519 0.0000; 0.0072 0.2854 0.2161; 0.2300 0.0018 0.2518; 0.2281 0.2575 0.5000; 0.0072 0.2854 0.7839; 0.2300 0.0018 0.7482; 0.2923 0.7502 0.0000; 0.0075 0.7163 0.2176; 0.3008 0.5008 0.2523; 0.2290 0.7463 0.5000; 0.0075 0.7163 0.7824; 0.3008 0.5008 0.7477; 0.7182 0.2763 0.0000; 0.5058 0.2180 0.2883; 0.7819 0.0012 0.2294; 0.7898 0.2398 0.5000; 0.5058 0.2180 0.7117; 0.7819 0.0012 0.7706; 0.7202 0.7259 0.0000; 0.5052 0.7856 0.2846; 0.7212 0.5011 0.2718; 0.7883 0.7630 0.5000; 0.5052 0.7856 0.7154; 0.7212 0.5011 0.7282"}}, "notes_on_the_results": {"doubts": ["The dopants have one of several orientations to the film, the same at every strain. In the stress-free cell, PBEsol's permittivity is 127 normal to this plane, and 36.5 to 355 over the planes that are equivalent without dopants or distortions.", "In r²SCAN+rVV10, PBEsol and the LDA the cell is polar, so its permittivity may be a frozen ferroelectric's, and far from that at room temperature."]}, "run_times": ["a search with the learned potential PET-MAD, 2 runs (40 atoms): 148 to 240 s each on 16 vCPUs (AMD EPYC, Intel Xeon).", "PBEsol relaxation in VASP, 8 runs (40 atoms): 275 to 500 s each on 32 vCPUs (AMD EPYC, Intel Xeon).", "PBEsol forces on displaced atoms in VASP, 13 runs (40 atoms): 858 to 2,481 s each on 32 vCPUs (AMD EPYC, Intel Xeon).", "r²SCAN+rVV10 relaxation in VASP, 6 runs (40 atoms): 1,252 to 1,487 s each on 32 vCPUs (AMD EPYC, Intel Xeon).", "PBEsol permittivity and Born charges by perturbation theory in VASP, 3 runs (40 atoms): 1,457 to 2,744 s each on 32 vCPUs (AMD EPYC).", "r²SCAN+rVV10 forces on displaced atoms in VASP, 10 runs (40 atoms): 880 to 1,429 s each on 32 vCPUs (AMD EPYC, Intel Xeon).", "r²SCAN+rVV10 relaxation under constant forces in VASP, 2 runs (40 atoms): 870 to 1,295 s each on 32 vCPUs (AMD EPYC, Intel Xeon).", "r²SCAN+rVV10 levels on a fine mesh in VASP (40 atoms): 759 s on 32 vCPUs (AMD EPYC).", "PBEsol relaxation under constant forces in VASP (40 atoms): 638 s on 32 vCPUs (AMD EPYC).", "PBEsol levels on a fine mesh in VASP, 3 runs (40 atoms): 520 to 855 s each on 32 vCPUs (AMD EPYC).", "LDA relaxation in VASP, 2 runs (40 atoms): 444 to 902 s each on 32 vCPUs (AMD EPYC).", "LDA forces on displaced atoms in VASP, 5 runs (40 atoms): 155 to 1,967 s each on 32 vCPUs (AMD EPYC, Intel Xeon).", "LDA permittivity and Born charges by perturbation theory in VASP (40 atoms): 1,565 s on 32 vCPUs (AMD EPYC).", "LDA relaxation under constant forces in VASP (40 atoms): 524 s on 32 vCPUs (AMD EPYC).", "LDA levels on a fine mesh in VASP (40 atoms): 308 s on 32 vCPUs (Intel Xeon).", "HSE06 single point in VASP, 2 runs (40 atoms): 1,043 to 1,207 s each on 32 vCPUs (AMD EPYC).", "dielectric-dependent hybrid single point in VASP (40 atoms): 823 s on 32 vCPUs (AMD EPYC)."]}